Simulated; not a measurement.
{"material": "amorphous SiO₂/largely crystalline HfO₂ with an oxide layer of 50% Be and 50% V", "family": "dipole layers between amorphous silica and largely crystalline hafnia", "design": {"dopant": "V", "codopant": "Be", "share": 50}, "added_cations_1e14_per_cm2": {"Be": 3.63, "V": 3.63}, "method": "Learned potentials made this structure. NEP89 quenched the two films, and PET-MAD relaxed them, and then, with every mass set to 25 u, melted the middle of the stack at 5000 K, held it at 3200 K for 4.5 ps, cooled it to 1400 K in 9 ps and then to 100 K, and relaxed it. r²SCAN at 500 eV (PAW, Γ point, dipole correction) then relaxed it for up to 12 steps, towards 0.12 eV/Å. Atoms tagged 0 stayed where the potentials put them, and those tagged 2 moved as one body. The undoped stacks' and crystalline oxides' values were calculated beforehand in the DFT code, with the same PAW files. A threshold shift is the vacuum step of a blank, which is the same stack with a layer of HfO₂, less this stack's.", "check_against_measurements": "This method missed its check: for six elements, differences between mean shifts were 0.32 V off, where 0.25 was allowed and predicting no change gives 0.44. That supports a large change's direction, and not its size. The other quantities are unchecked. No measured shift was compared for Be. No measured shift was compared for V.", "limits": "There is no silicon channel, gate metal or fixed charge, and the layer was put at the interface by hand. The potentials have no explicit long-range electrostatics. PET-MAD's energies favour large dipoles more than r²SCAN's do, so it probably exaggerates differences between layers. The slab's free faces can set its gap. The melt's height is fixed by an assumed volume for each oxide, which the added thickness mostly repeats.", "note": "This is one small glass. Its step scatters from glass to glass by 0.6 to 1.2 V, depending on the layer, so only the mean of many is a prediction. A state's shares are as the DFT code divides it among the atoms, and another division would give other shares.", "zero_of_the_shifts": "The blank only adds HfO₂ to HfO₂, which should shift nothing, yet its vacuum step lies 0.26 ± 0.05 V from that of the stack with no layer, for an unknown cause. So the zero of these shifts is unsure by about that much, and those from the blank were mostly more negative than the measured ones.", "threshold_shift_of_all_cells_V": {"mean": 0.004, "standard_error": 0.084, "cells": 123, "mean_from_the_stack_with_no_layer": 0.261}, "r2SCAN": {"vacuum_step_hafnia_less_silica_eV": -1.761, "slab_gap_eV": 2.5, "highest_filled_state_shares": {"Si": 0.03, "O": 0.93, "Hf": 0.01, "V": 0.02, "Be": 0.01}, "lowest_empty_state_shares": {"Si": 0.0, "O": 0.2, "Hf": 0.04, "V": 0.76, "Be": 0.0}, "threshold_shift_V": -0.261, "largest_force_left_eV_per_angstrom": 0.109, "dopants": {"Be": {"effective_coordination_number": 3.17, "oxygen_bond_angstrom": 1.575, "share_of_its_oxygens_on_Si": 0.58, "share_of_its_oxygens_on_Hf": 0.17}, "V": {"effective_coordination_number": 3.94, "oxygen_bond_angstrom": 1.729, "share_of_its_oxygens_on_Si": 0.17, "share_of_its_oxygens_on_Hf": 0.61}}, "Si_O_Si_bridges": 44, "oxygens_on_one_Si": 9, "O_O_bonds": 0}, "structure_from_the_learned_potentials": {"cell_angstrom": [10.5, 10.5, 29.0], "elements": "Si O Si O Si O Si Si O O O Si O Si O O O Si O O O O Si O Si O O O O Si O O O O O O Si Si Si Si Si O O O O O Si O O O O O O O O O Si O O O Si Si O O O Si O Si O O Si Si O O Hf Hf O O Hf O Hf O O O O Hf Hf O Hf O Hf O O Hf O O O O O Hf O Hf O O O O Hf O O O O Hf O O Hf O O Hf Hf O O Hf O Hf Hf O Hf O O O Hf O O O Hf O O O O O O Hf Hf O O O V O O O Be O V O O V O O Be O Be O V O Be O", "tags": "0101000011111101111111011001100100101110100001111000001000010100110100101212211221211221122211122111212111112212111122111222121212212212221212221111111111111111111111", "positions_angstrom": [[3.743, 9.258, 7.417], [5.442, 4.415, 10.324], [0.996, 9.025, 6.575], [4.188, 10.413, 12.672], [5.669, 6.847, 7.583], [3.729, 0.395, 7.63], [1.188, 6.043, 6.256], [9.689, 3.949, 6.024], [9.962, 8.449, 12.274], [6.971, 1.699, 15.762], [7.344, 5.924, 11.175], [8.73, 1.228, 9.545], [1.105, 7.891, 10.417], [1.612, 4.762, 11.006], [6.398, 7.084, 9.008], [8.377, 8.53, 14.715], [3.411, 6.935, 13.933], [6.92, 8.669, 13.946], [0.281, 4.723, 10.103], [8.967, 0.019, 10.635], [6.105, 7.262, 14.2], [3.852, 2.488, 11.313], [3.985, 4.706, 6.377], [9.435, 4.159, 12.704], [2.748, 2.528, 12.549], [5.349, 4.508, 5.451], [6.988, 3.467, 7.285], [8.821, 2.5, 10.583], [2.189, 8.866, 12.54], [10.188, 5.199, 8.69], [9.614, 4.097, 7.652], [1.94, 1.114, 12.576], [8.946, 6.193, 8.974], [3.477, 3.138, 6.616], [1.563, 6.115, 12.034], [4.702, 2.614, 8.697], [4.874, 6.193, 14.132], [8.682, 9.118, 11.424], [4.186, 3.454, 10.034], [4.295, 1.884, 7.313], [6.246, 4.818, 11.656], [2.595, 9.152, 6.267], [4.532, 5.652, 7.627], [8.241, 4.316, 5.319], [0.747, 9.041, 8.186], [2.869, 4.468, 9.985], [0.989, 7.763, 12.054], [8.325, 8.2, 10.191], [1.012, 7.454, 13.858], [8.18, 1.117, 6.281], [0.695, 7.567, 5.909], [9.844, 1.242, 8.29], [0.072, 10.287, 6.087], [0.232, 5.026, 5.438], [2.242, 10.247, 10.419], [2.716, 5.594, 5.852], [6.854, 4.629, 6.134], [5.634, 1.477, 6.5], [7.288, 1.22, 8.692], [5.201, 5.351, 12.77], [9.772, 1.103, 6.639], [8.524, 2.967, 12.138], [5.046, 8.304, 7.08], [3.22, 8.6, 8.81], [7.425, 9.042, 12.432], [7.731, 6.772, 9.845], [6.85, 6.189, 6.643], [1.788, 8.986, 9.461], [0.929, 5.877, 7.867], [10.278, 2.436, 5.84], [2.742, 10.337, 11.988], [7.044, 1.832, 7.195], [6.801, 6.399, 18.005], [3.097, 3.065, 21.668], [5.742, 1.457, 17.33], [1.848, 6.557, 23.255], [5.951, 4.812, 23.678], [0.017, 8.09, 16.21], [2.923, 10.229, 19.467], [0.701, 4.808, 23.681], [1.848, 3.059, 23.255], [4.133, 1.38, 20.053], [8.346, 3.059, 21.669], [5.611, 8.753, 17.223], [6.928, 3.062, 18.112], [9.76, 8.307, 22.15], [7.098, 3.06, 23.255], [8.57, 1.726, 13.258], [3.001, 3.052, 19.403], [0.704, 8.308, 23.675], [4.51, 8.311, 22.15], [5.625, 10.061, 21.865], [4.344, 4.661, 19.982], [5.701, 4.709, 18.461], [9.443, 6.036, 14.757], [0.703, 1.31, 23.678], [8.345, 6.562, 21.668], [9.197, 1.313, 20.051], [1.613, 6.586, 17.993], [0.48, 4.865, 18.341], [3.144, 4.813, 23.627], [8.224, 6.52, 19.536], [0.374, 6.556, 21.865], [4.64, 5.156, 15.387], [4.337, 8.382, 19.826], [9.682, 10.041, 18.125], [8.258, 10.028, 19.557], [9.536, 8.257, 19.988], [0.376, 3.06, 21.864], [3.094, 10.059, 21.667], [9.626, 6.478, 18.113], [9.761, 4.808, 22.152], [1.797, 4.79, 19.851], [7.088, 4.792, 19.913], [0.347, 1.168, 17.616], [2.727, 9.331, 15.199], [8.395, 1.313, 23.626], [1.847, 10.058, 23.252], [0.36, 8.249, 18.296], [1.675, 1.444, 19.259], [1.802, 8.4, 19.768], [9.761, 1.31, 22.151], [5.952, 1.31, 23.68], [7.096, 6.56, 23.254], [8.402, 3.122, 19.515], [3.145, 8.31, 23.625], [2.893, 6.621, 19.552], [3.145, 1.311, 23.62], [7.025, 8.285, 19.576], [8.392, 4.811, 23.623], [4.51, 4.811, 22.151], [9.592, 4.779, 19.992], [8.396, 8.31, 23.627], [8.345, 10.061, 21.669], [3.075, 3.871, 15.679], [5.624, 3.06, 21.866], [3.095, 6.56, 21.668], [5.953, 8.312, 23.677], [9.927, 3.013, 18.111], [0.372, 10.059, 21.865], [4.39, 6.431, 18.189], [4.513, 1.31, 22.149], [7.099, 10.06, 23.256], [5.624, 6.562, 21.863], [4.436, 3.109, 17.71], [4.029, 0.204, 17.789], [9.871, 7.631, 14.773], [3.366, 2.874, 13.986], [4.365, 0.888, 15.469], [6.072, 9.866, 14.498], [9.374, 4.586, 14.139], [1.782, 4.996, 14.875], [5.616, 7.818, 18.48], [1.865, 1.44, 16.179], [8.899, 3.572, 15.226], [2.996, 0.133, 16.236], [1.996, 3.738, 17.531], [1.641, 3.624, 12.128], [4.862, 0.106, 14.048], [6.816, 0.477, 18.65], [2.55, 8.28, 14.05], [1.683, 9.886, 17.707], [8.504, 1.961, 15.028], [6.98, 3.494, 12.208], [1.981, 6.079, 13.824], [9.671, 1.098, 15.895]]}, "structure_after_r2SCAN": {"cell_angstrom": [10.5, 10.5, 29.0], "elements": "Si O Si O Si O Si Si O O O Si O Si O O O Si O O O O Si O Si O O O O Si O O O O O O Si Si Si Si Si O O O O O Si O O O O O O O O O Si O O O Si Si O O O Si O Si O O Si Si O O Hf Hf O O Hf O Hf O O O O Hf Hf O Hf O Hf O O Hf O O O O O Hf O Hf O O O O Hf O O O O Hf O O Hf O O Hf Hf O O Hf O Hf Hf O Hf O O O Hf O O O Hf O O O O O O Hf Hf O O O V O O O Be O V O O V O O Be O Be O V O Be O", "tags": "0101000011111101111111011001100100101110100001111000001000010100110100101212211221211221122211122111212111112212111122111222121212212212221212221111111111111111111111", "positions_angstrom": [[3.743, 9.258, 7.417], [5.448, 4.467, 10.281], [0.996, 9.025, 6.575], [4.301, 10.492, 12.373], [5.669, 6.847, 7.583], [3.729, 0.395, 7.63], [1.188, 6.043, 6.256], [9.689, 3.949, 6.024], [10.017, 8.481, 12.316], [7.091, 1.701, 15.404], [7.348, 6.012, 11.169], [8.735, 1.254, 9.516], [1.066, 7.924, 10.386], [1.644, 4.762, 10.94], [6.398, 7.084, 9.008], [8.373, 8.68, 14.609], [3.522, 6.937, 13.903], [6.928, 8.696, 13.828], [0.297, 4.717, 10.078], [8.989, 0.078, 10.641], [6.194, 7.271, 14.154], [3.848, 2.475, 11.185], [3.985, 4.706, 6.377], [9.482, 4.342, 12.49], [2.769, 2.526, 12.416], [5.349, 4.508, 5.451], [6.988, 3.467, 7.285], [8.865, 2.595, 10.436], [2.346, 8.858, 12.381], [10.188, 5.199, 8.69], [9.614, 4.097, 7.652], [2.009, 1.091, 12.549], [8.946, 6.193, 8.974], [3.477, 3.138, 6.616], [1.681, 6.113, 11.931], [4.702, 2.614, 8.697], [4.975, 6.194, 14.102], [8.734, 9.148, 11.372], [4.205, 3.497, 9.977], [4.295, 1.884, 7.313], [6.274, 4.866, 11.597], [2.595, 9.152, 6.267], [4.532, 5.652, 7.627], [8.241, 4.316, 5.319], [0.747, 9.041, 8.186], [2.891, 4.496, 9.912], [1.096, 7.756, 12.006], [8.439, 8.226, 10.126], [1.165, 7.473, 13.722], [8.18, 1.117, 6.281], [0.695, 7.567, 5.909], [9.844, 1.242, 8.29], [0.072, 10.287, 6.087], [0.232, 5.026, 5.438], [2.186, 10.314, 10.326], [2.716, 5.594, 5.852], [6.854, 4.629, 6.134], [5.634, 1.477, 6.5], [7.288, 1.22, 8.692], [5.249, 5.357, 12.736], [9.772, 1.103, 6.639], [8.605, 3.111, 11.964], [5.046, 8.304, 7.08], [3.22, 8.6, 8.81], [7.438, 8.991, 12.304], [7.753, 6.821, 9.824], [6.85, 6.189, 6.643], [1.78, 9.001, 9.433], [0.929, 5.877, 7.867], [10.278, 2.436, 5.84], [2.807, 10.363, 11.846], [7.044, 1.832, 7.195], [6.89, 6.637, 17.521], [3.214, 3.269, 21.211], [5.839, 1.608, 16.959], [1.965, 6.761, 22.797], [6.068, 5.015, 23.221], [0.14, 8.389, 15.812], [3.024, 10.416, 19.072], [0.818, 5.012, 23.223], [1.966, 3.263, 22.797], [4.272, 1.575, 19.615], [8.463, 3.262, 21.211], [5.738, 9.012, 16.824], [6.978, 3.254, 17.626], [9.877, 8.511, 21.693], [7.215, 3.263, 22.798], [8.746, 1.846, 13.032], [3.102, 3.244, 19.036], [0.821, 8.512, 23.217], [4.628, 8.515, 21.693], [5.742, 10.265, 21.407], [4.453, 4.874, 19.487], [5.757, 4.935, 17.886], [9.491, 6.242, 14.483], [0.82, 1.513, 23.22], [8.462, 6.766, 21.21], [9.335, 1.524, 19.588], [1.712, 6.766, 17.562], [0.563, 5.07, 17.956], [3.261, 5.016, 23.169], [8.302, 6.716, 19.065], [0.491, 6.76, 21.407], [4.808, 5.143, 15.363], [4.467, 8.596, 19.402], [9.82, 10.245, 17.719], [8.39, 10.224, 19.125], [9.648, 8.447, 19.546], [0.493, 3.263, 21.407], [3.212, 10.262, 21.209], [9.718, 6.688, 17.662], [9.878, 5.011, 21.694], [1.878, 5.028, 19.47], [7.161, 4.997, 19.37], [0.473, 1.405, 17.297], [2.856, 9.456, 14.926], [8.512, 1.517, 23.169], [1.964, 10.262, 22.794], [0.474, 8.444, 17.878], [1.777, 1.611, 18.952], [1.919, 8.584, 19.342], [9.878, 1.514, 21.693], [6.07, 1.513, 23.222], [7.214, 6.764, 22.796], [8.454, 3.317, 19.046], [3.262, 8.513, 23.168], [3.001, 6.808, 19.103], [3.262, 1.515, 23.162], [7.139, 8.486, 19.145], [8.509, 5.014, 23.166], [4.628, 5.014, 21.694], [9.659, 4.98, 19.548], [8.513, 8.514, 23.169], [8.462, 10.265, 21.212], [3.149, 3.806, 15.5], [5.741, 3.264, 21.408], [3.212, 6.764, 21.21], [6.07, 8.516, 23.22], [9.976, 3.238, 17.684], [0.489, 10.262, 21.407], [4.478, 6.693, 17.731], [4.63, 1.513, 21.691], [7.216, 10.264, 22.798], [5.741, 6.765, 21.406], [4.475, 3.233, 17.307], [4.144, 0.356, 17.413], [9.896, 7.847, 14.452], [3.499, 2.978, 13.752], [4.466, 1.062, 15.12], [6.052, 9.902, 14.275], [9.387, 4.78, 13.921], [1.857, 5.001, 14.761], [5.725, 8.041, 18.058], [2.036, 1.696, 15.863], [8.868, 3.763, 14.978], [3.106, 0.298, 15.904], [2.025, 3.811, 17.284], [1.619, 3.576, 12.012], [4.939, 0.213, 13.747], [6.937, 0.694, 18.287], [2.683, 8.292, 13.908], [1.801, 10.112, 17.315], [8.624, 2.116, 14.764], [7.041, 3.547, 12.109], [2.089, 6.1, 13.755], [9.866, 1.307, 15.562]]}, "run_times": ["melt and quench of 2 cells with the learned potential PET-MAD, 64 runs (166 atoms): 1,975 to 5,824 s each on 4 vCPUs (AMD EPYC, Intel Xeon).", "r²SCAN relaxation, 127 runs (166 atoms): 112 to 1,187 s each on 16 vCPUs (AMD EPYC, Intel Xeon).", "HSE06 single point, 4 runs (166 atoms): 580 to 856 s each on 16 vCPUs (AMD EPYC, Intel Xeon)."]}